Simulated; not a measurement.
{"formula": "ScPtB4", "space_group": "Pbam", "property": "electric field gradients and quadrupole couplings", "method": {"name": "r²SCAN", "program": "dft", "known_error": "These runs use's own PAW data, which differ from the ground state's."}, "notes": ["The gradients are for atoms at rest. Vzz is the tensor's principal value of largest size. A coupling is the size of eQVzz/h, for the isotope's tabulated quadrupole moment Q (Stone, IAEA, INDC(NDS)-0833, 2021). A site's number counts its element's sites in the structure's order.", "Spin–orbit coupling is left out, which can move the gradients at and beside Pt. In our tests it moved some heavy elements' by next to nothing, and Bi's in Bi₂Se₃ by over half.", "We haven't compared a gradient at Pt with measurement, so the known error doesn't cover it."], "caution": "Some of these results are doubtful; see the notes after them.", "values": {"sites": {"Sc": {"Vzz_1e21_V_per_m2": 0.49, "asymmetry": 0.73, "isotope": "45Sc", "quadrupole_coupling_size_MHz": 2.62, "highest_NQR_line_MHz": 0.53}, "Pt": {"Vzz_1e21_V_per_m2": 6.01, "asymmetry": 0.2, "Vzz_axis": "at 58° to its shortest bond (to B)"}, "B1": {"Vzz_1e21_V_per_m2": -1.71, "asymmetry": 0.26, "isotope": "11B", "quadrupole_coupling_size_MHz": 1.68, "highest_NQR_line_MHz": 0.849}, "B2": {"Vzz_1e21_V_per_m2": 1.8, "asymmetry": 0.06, "isotope": "11B", "quadrupole_coupling_size_MHz": 1.77, "highest_NQR_line_MHz": 0.885}, "B3": {"Vzz_1e21_V_per_m2": 1.24, "asymmetry": 0.48, "isotope": "11B", "quadrupole_coupling_size_MHz": 1.22, "highest_NQR_line_MHz": 0.634}, "B4": {"Vzz_1e21_V_per_m2": -1.79, "asymmetry": 0.22, "isotope": "11B", "quadrupole_coupling_size_MHz": 1.76, "highest_NQR_line_MHz": 0.886}}}, "structure": {"cell": {"a": 5.974, "b": 11.43, "c": 3.476}, "sites": [["Sc", "4g", 0.124, 0.1404, 0], ["Pt", "4g", 0.1321, 0.3924, 0], ["B", "4h", 0.045, 0.6911, 0.5], ["B", "4h", 0.1212, 0.5464, 0.5], ["B", "4h", 0.1289, 0.9669, 0.5], ["B", "4h", 0.1878, 0.8162, 0.5]], "relaxed_in": "r²SCAN", "starting_structure": "a calculated one from the Open Quantum Materials Database"}, "ground_state": {"method": "r²SCAN", "program": "dft", "energy_above_hull_meV_per_atom": 95, "magnetic_order": "none"}, "notes_on_the_results": {"notes": ["By Löwdin's projections in the DFT code, Pt's d orbitals hold 8.62 electrons, and dxy + dx²−y² − (dxz + dyz)/2 − dz² is −0.10, with z along the axis of Vzz. These counts move charge from anions to cations, so they compare only between sites with like neighbours, and to about 0.03 electron. A positive imbalance makes Vzz more positive, but uneven p orbitals, which aren't counted, often outweigh it.", "The gradient at Pt is what is left of large parts that cancel.", "At Sc, B1, B2, B3 and B4, a coarser mesh of k-points may change the gradient by up to a quarter, or by 0.04 × 10²¹ V/m² where it is small."]}, "run_times": {"this_property": ["r²SCAN single point with electric field gradients (24 atoms, 810 k-points): 3.2 min on 4 vCPUs (Intel Xeon).", "r²SCAN single point with electric field gradients on a coarser k-mesh as a check (24 atoms, 360 k-points): 80 s on 4 vCPUs (Intel Xeon).", "r²SCAN single point (24 atoms, 360 k-points): 32 s on 16 vCPUs (Intel Xeon).", "Together these used 27 vCPU-minutes."]}}